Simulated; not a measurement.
{"formula": "CaPdPb", "space_group": "P-62m", "property": "surface energy and work function", "of": {"face": "(1 1 -2 1)", "terminations": ["2 Pd, with 2 Ca at 0.28 Å beneath it as cut", "Pd, with Pb at 0.12 Å beneath it as cut"]}, "method": {"name": "r²SCAN on a slab", "program": "dft", "known_error": "In our r²SCAN tests, work functions were 0.2 eV too low on average and up to 0.7 (37 faces of 16 crystals), and five elements' mean surface energies within 21% of measurement; compounds' are untested."}, "notes": ["The surface stress is rough: in our test on one face of a metal, it went from 0.8 to 1.9 N/m with the mesh and the thickness.", "The slab's two sides differ, so its energy and stress are their means, and any pair of numbers is in the order of the terminations.", "The slab is bare and stoichiometric. A learned potential (PET-OMat) chose its cut and starting positions, from which r²SCAN relaxed it, with its middle held. A reconstruction may have been missed, and no other thickness was tried.", "The values leave out spin–orbit coupling.", "The remaining notes are on the crystal's structure and ground state.", "A real form can lie above another if it is made at high pressure or temperature. DFT can also misrank two forms, as r²SCAN puts rutile above anatase, and hcp Co above bcc."], "caution": "The crystal's structure or ground state is in some doubt; see the notes after the results.", "structure": {"cell": {"a": 7.925, "c": 3.842}, "sites": [["Ca", "3f", 0.3977, 0, 0], ["Pd", "1a", 0, 0, 0], ["Pd", "2d", "1/3", "2/3", 0.5], ["Pb", "3g", 0.7283, 0, 0.5]], "relaxed_in": "r²SCAN", "starting_structure": "a measured one from the Crystallography Open Database", "slab": {"atoms": 36, "thickness_A": 11.0, "surface_cell": {"a": 8.81, "b": 8.81, "gamma": 102.4}}}, "values": {"mean_surface_energy_J_per_m2": 0.74, "work_function_eV": [3.47, 3.89], "mean_tensile_surface_stress_averaged_over_directions_N_per_m": 1.0, "outer_atoms_move_out_from_slab_middle_A": [{"Pd": -0.28}, {"Pd": -0.19}]}, "ground_state": {"method": "r²SCAN", "program": "dft", "energy_above_hull_meV_per_atom": 6, "magnetic_order": "none"}, "notes_on_the_results": {"notes": ["The cut breaks 11.9 Ca–Pb (3.25 to 3.39 Å), 9.2 Ca–Pd (3.10 to 3.15 Å) and 6.6 Pd–Pb (2.89 to 2.92 Å) bonds per nm², for the two new faces together.", "Another cut of this face gives 0.8 J/m², as the mean of its two sides.", "The remaining notes are on the crystal's structure and ground state.", "The crystal lies 6 meV per atom above another structure of this formula, one from the Materials Project in space group Pnma."]}, "run_times": {"this_property": ["The learned potential PET-OMat, first guess at the structure, which DFT may not use (9 atoms): 7 s on 4 vCPUs (AMD EPYC).", "The learned potential PET-OMat, screening and relaxations of candidate slabs, 3 runs (at most 112 atoms): from 48 s (1 face) to 2.9 min (10 faces) on 16 vCPUs (Intel Xeon), summing to 4.7 min.", "r²SCAN relaxation in a fixed cell, 6 runs (cell with vacuum): from 48 s (18 atoms, 50 k-points, 4 steps) to 15 min (72 atoms, 15 k-points, 7 steps) on 16 vCPUs (Intel Xeon), summing to 23 min.", "r²SCAN single point, 8 runs: from 49 s (18 atoms, 105 k-points, cell with vacuum) to 6.2 min (72 atoms, 28 k-points, cell with vacuum) on 16 vCPUs (Intel Xeon), summing to 18 min.", "r²SCAN single point, 3 runs (9 atoms): from 3.8 min (1,020 k-points) to 6.0 min (1,176 k-points) on 4 vCPUs (Intel Xeon), summing to 14 min.", "Together these used 13 vCPU-hours.", "These runs were for 6 cuts of its faces together."]}}